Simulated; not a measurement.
{"material": "amorphous Sc₂O₃", "defect": "O vacancy", "method": "These results are calculated by density functional theory, in the hybrid HSE06 unless a key names another functional. The film is modelled by 6 periodic cells, with no surface, which were chosen from 11 for a low energy and a wide gap. First the learned potential PET-MAD-S 1.6 quenched them from the melt at about 300 K/ps, with springs to keep hot anions from pairing. r²SCAN then aged each by keeping whichever of over 100 local disturbances lowered it, and r²SCAN+rVV10 relaxed it to zero stress. Plain r²SCAN then relaxed its atoms once more. Each site is a random O atom of a cell. The film only relaxes about the defect, and isn't melted or annealed with it. The search can move the defect by a bond or more, and to another place at each charge. Our plane-wave PAW DFT code relaxed each charge at fixed volume and spin, first in r²SCAN (500 eV) from distorted starts and from the neighbouring charges' structures, and then in HSE06 (450 eV) from the best of those, at Γ. Spin–orbit coupling and zero-point motion are left out. Charged cells have Kumagai and Oba's correction, and vertical levels that of Gake et al., both in our own code, with the film's dielectric constants from perturbation theory in r²SCAN, at Γ in one to three of its cells.", "known_error": "In our tests, mostly on vacancies, H and main-group guests in oxides and nitrides, a site's thermodynamic level in HSE06 moved by 0.05 eV in VASP at the same structures (root mean square), by 0.2 in a cell four times as large, and by 0.2 with 60% more starts, which moved a mean of six sites by 0.1. Most hardly moved, and a few by 1 eV or more. Those starts moved HSE06's vertical levels by 0.4 eV, and formation energies in both HSE06 and r²SCAN by 0.2, apart from two sites in Si₃N₄. Where we compared them, HSE06's gaps of such cells lay from about 1.5 eV under measured ones (SiO₂ and AlN) to about 1 over (Nb₂O₅), so whether a level near an edge is in a real film's gap isn't settled.", "check_against_measurements": "In HSE06, eleven vertical levels in amorphous oxides were 0.9 eV from measured absorption, photoemission and detrapping energies (root mean square), which misses our bar of 0.6, though an absorption also has the attraction that these leave out. The error in a change was 1.2 eV, against 2.1 for predicting none. HSE06's thermodynamic levels in two silicate glasses failed against redox potentials in melts: under 80% of pairs were in order, and changes were worse than predicting none. A melt compensates each charge and these cells don't, and the errors follow the defect's charge, by about 1 eV for each unit.", "definitions": "A level is the Fermi level at which two relaxed charges are equal in energy, whatever barrier lies between them. A vertical level keeps the atoms of its first charge, and has no attraction between electron and hole. Each method's edges are its own highest filled and lowest empty levels of the same cell with nothing added. They can be tail states, and they and the film's own traps can lie on the miscoordinated atoms that a fast quench leaves. U is the level at which a charge gains an electron less that at which it loses one. It is given only at sites where every carrier is on or beside the defect, so its mean needn't be the difference of the mean levels. A carrier counts as spread if under about half of it lies in a sphere of 15 atoms' volume. So small a cell can't hold a shallow, hydrogen-like state. A state with no unpaired electron is spin-restricted. Each method has its own state of each charge, which is the lowest that it found, except that one with a spread carrier has to be 0.7 eV lower to count, and one with a carrier trapped elsewhere 0.5 eV. Charges that weren't tried can be lower, as the film itself can trap further carriers. A bond is any contact within 0.45 Å of the covalent radii's sum that no third atom bridges at over 80°. Formation energies have the Fermi level at the method's own valence edge, and exchange atoms with O₂ molecules. They leave out what the glass itself gained, where undoing the defect shows a gain. That as first relaxed is of the vacancy where it was made, with no search. An atom's spin or share is that in its Voronoi cell.", "charges_tried": ["+2", "+1", "0", "−1", "−2"], "site": "3 of 6", "place_angstrom": [9.76, 1.34, 1.84], "bonds_of_the_O_that_was_there_in_r2scan": "Sc at 2.01, Sc at 2.12, Sc at 2.16, Sc at 2.19 Å", "the_host_cells_atoms_by_number_of_bonds_in_r2scan": {"O": {"3": 7, "4": 50, "5": 6}, "Sc": {"5": 7, "6": 29, "7": 6}}, "structure_before_relaxing_made_from_the_r2scan_host": {"lattice_angstrom": [[10.972, 0.239, -0.041], [0.236, 10.695, 0.01], [-0.048, 0.009, 10.808]], "positions_angstrom": {"O1": [4.18, 3.76, 8.28], "O2": [5.96, 6.38, 5.42], "O3": [0.23, 6.99, 4.33], "O4": [0.62, 2.57, 6.99], "O5": [9.85, 4.39, 8.11], "O6": [0.27, 7.98, 7.55], "O7": [0.22, 4.17, 4.36], "O8": [7.71, 6.17, 3.17], "O9": [1.71, 3.65, 9.35], "O10": [8.09, -0.69, 7.94], "O11": [7.61, 0.47, 4.57], "O12": [7.88, 9.4, 2.67], "O13": [1.5, 1.31, 2.19], "O14": [1.94, 10.64, 6.9], "O15": [4.22, 0.92, 4.02], "O16": [9.3, 4.05, 2.15], "O17": [-0.25, 9.26, 2.39], "O18": [7.07, 4.14, 0.46], "O19": [6.58, 1.28, 6.84], "O20": [6.93, 5.18, 7.94], "O21": [2.82, 6.62, 3.83], "O22": [0.93, 1.33, 10.35], "O23": [1.37, 5.54, 7.01], "O24": [4.03, 7.01, 0.28], "O25": [11.72, 9.63, -0.66], "O26": [4.0, 6.42, 8.24], "O27": [6.54, 8.11, 7.61], "O28": [1.69, 6.77, 1.56], "O29": [8.19, 8.28, 5.46], "O30": [10.54, 9.99, 5.22], "O31": [5.22, 7.27, 2.76], "O32": [5.82, 3.65, 5.78], "O33": [2.28, 9.43, 1.46], "O34": [6.67, 1.41, 1.3], "O35": [9.64, 6.09, 6.08], "O36": [5.17, 10.01, 1.73], "O37": [3.79, 4.3, 0.58], "O38": [10.69, 11.37, 8.3], "O39": [10.3, 1.82, 4.45], "O40": [3.21, 4.38, 5.56], "O41": [4.7, 4.45, 3.07], "O42": [3.5, 8.24, 6.4], "O43": [3.96, 1.74, 12.04], "O44": [5.71, 9.26, 9.97], "O45": [1.3, 6.37, 9.72], "O46": [8.92, 2.56, 9.82], "O47": [8.96, 7.36, 8.43], "O48": [3.56, 0.89, 9.41], "O49": [3.49, 1.9, 6.35], "O50": [9.5, 5.49, 10.38], "O51": [1.06, 3.85, 1.47], "O52": [8.34, 4.19, 4.85], "O53": [7.43, 7.45, 0.47], "O54": [6.28, 1.52, 9.4], "O55": [2.64, -1.31, 4.02], "O56": [9.92, 6.72, 1.88], "O57": [9.0, 9.52, 10.46], "O58": [2.86, 8.79, 9.02], "O59": [5.72, 9.3, 4.69], "O60": [5.0, 10.31, 7.2], "O61": [8.97, 2.26, 6.78], "O62": [6.28, 2.6, 3.51], "Sc63": [11.25, 5.75, 11.49], "Sc64": [3.24, 5.11, 9.64], "Sc65": [3.38, 10.79, 2.51], "Sc66": [5.12, 5.11, 7.04], "Sc67": [10.87, 2.71, 8.92], "Sc68": [2.15, 8.03, 10.79], "Sc69": [1.43, 8.18, 3.07], "Sc70": [5.54, 8.17, 0.94], "Sc71": [7.47, 2.34, 5.36], "Sc72": [6.38, 11.13, 3.12], "Sc73": [3.35, -0.17, 5.74], "Sc74": [2.03, 10.66, 8.92], "Sc75": [9.13, 8.59, 1.39], "Sc76": [4.24, 7.82, 4.6], "Sc77": [8.17, 4.42, 9.31], "Sc78": [-0.04, 2.64, 2.84], "Sc79": [10.2, 9.48, 8.8], "Sc80": [10.64, 6.22, 8.31], "Sc81": [-0.76, 7.9, 5.8], "Sc82": [5.21, 0.51, -0.06], "Sc83": [6.48, 4.84, 4.14], "Sc84": [7.56, 8.52, 9.39], "Sc85": [4.33, 2.88, 4.68], "Sc86": [2.22, 7.37, 7.64], "Sc87": [1.61, 5.48, 4.97], "Sc88": [9.98, 3.91, 6.11], "Sc89": [9.64, 5.66, 3.78], "Sc90": [8.02, 1.26, 8.33], "Sc91": [7.74, 6.69, 6.81], "Sc92": [9.41, 0.14, 3.63], "Sc93": [11.11, 11.64, 6.27], "Sc94": [8.35, 2.48, 0.98], "Sc95": [6.69, -0.76, 6.32], "Sc96": [8.23, 5.66, 1.2], "Sc97": [5.38, 3.2, 1.54], "Sc98": [2.4, 3.46, 7.21], "Sc99": [3.68, 5.93, 2.04], "Sc100": [4.72, 8.59, 8.21], "Sc101": [2.25, 2.61, 11.27], "Sc102": [7.01, 8.0, 3.85], "Sc103": [4.85, 1.64, 7.94], "Sc104": [0.61, 10.67, 1.03]}}, "gap_in_hse06_ev": 5.31, "gap_in_r2scan_ev": 3.99, "levels": [{"charges": "+2/+1", "above_valence_edge_in_hse06_ev": 3.89, "below_conduction_edge_in_hse06_ev": 1.42, "above_valence_edge_in_r2scan_ev": 3.03}, {"charges": "+1/0", "above_valence_edge_in_hse06_ev": 4.35, "below_conduction_edge_in_hse06_ev": 0.96, "above_valence_edge_in_r2scan_ev": 3.51}, {"charges": "0/−1", "above_valence_edge_in_hse06_ev": 4.77, "below_conduction_edge_in_hse06_ev": 0.54, "above_valence_edge_in_r2scan_ev": 3.81, "notes_on_hse06": ["Here a carrier lies mainly on the film's atoms beyond the defect's first neighbours at charge −1, in a trap that the film has anyway or that the defect made, or the defect has moved."]}, {"charges": "−1/−2", "above_valence_edge_in_hse06_ev": 5.45, "below_conduction_edge_in_hse06_ev": -0.14, "above_valence_edge_in_r2scan_ev": 4.1, "notes_on_hse06": ["Here it lies above the conduction edge, so charge −2 is at best metastable.", "Here a carrier lies mainly on the film's atoms beyond the defect's first neighbours at charge −1, in a trap that the film has anyway or that the defect made, or the defect has moved."]}], "vertical_levels": [{"from_charge": "+2", "to_charge": "+1", "above_valence_edge_in_hse06_ev": 4.93, "below_conduction_edge_in_hse06_ev": 0.38}, {"from_charge": "+1", "to_charge": "+2", "above_valence_edge_in_hse06_ev": 2.72, "below_conduction_edge_in_hse06_ev": 2.59}, {"from_charge": "+1", "to_charge": "0", "above_valence_edge_in_hse06_ev": 5.08, "below_conduction_edge_in_hse06_ev": 0.23}, {"from_charge": "0", "to_charge": "+1", "above_valence_edge_in_hse06_ev": 3.49, "below_conduction_edge_in_hse06_ev": 1.82}, {"from_charge": "−2", "to_charge": "−1", "above_valence_edge_in_hse06_ev": 4.15, "below_conduction_edge_in_hse06_ev": 1.16}], "u_by_charge_in_hse06_ev": {"+1": 0.45}, "neutral_formation_energy_as_first_relaxed_in_hse06_ev": 6.64, "neutral_formation_energy_as_first_relaxed_in_r2scan_ev": 6.88, "states_in_hse06": [{"charge": "+2", "unpaired_electrons": 0, "lowest_of_the_charges_tried_at_fermi_levels": "below 3.89 eV", "formation_energy_in_hse06_ev": -1.91, "formation_energy_in_r2scan_ev": -0.03, "correction_included_in_hse06_ev": 0.21, "O_atoms_that_moved_over_1.2_angstrom_and_may_have_moved_the_defect": 1, "unpaired_electrons_tried_in_either_method": [0], "starts": {"HSE06": 2, "r²SCAN": 11}, "largest_force_ev_per_angstrom": 0.009, "relaxed_positions_of_atoms_that_moved_over_0.15_angstrom": {"O7": [0.1, 4.04, 4.33], "O30": [10.55, 10.18, 5.08], "O39": [9.74, 1.37, 2.11], "O40": [2.9, 4.12, 5.29], "O51": [1.05, 3.83, 1.3], "O61": [9.09, 2.13, 6.44], "Sc66": [5.24, 5.17, 7.12], "Sc78": [0.06, 2.79, 2.63], "Sc92": [9.18, -0.11, 3.48], "Sc93": [11.13, 11.59, 6.45], "Sc101": [2.35, 2.57, 11.15]}}, {"charge": "+1", "unpaired_electrons": 1, "carriers": "on or beside the defect", "lowest_of_the_charges_tried_at_fermi_levels": "above 3.89 eV and below 4.35 eV", "formation_energy_in_hse06_ev": 1.98, "formation_energy_in_r2scan_ev": 3.01, "correction_included_in_hse06_ev": 0.02, "O_atoms_that_moved_over_1.2_angstrom_and_may_have_moved_the_defect": 1, "atoms_with_most_spin": [{"atom": "Sc78", "spin": 0.22, "from_where_the_vacancy_was_made_angstrom": 2.2, "bonds": "O at 2.04, O at 2.08, O at 2.12, O at 2.13, O at 2.15 Å"}, {"atom": "Sc93", "spin": 0.2, "from_where_the_vacancy_was_made_angstrom": 4.7, "bonds": "O at 2.01, O at 2.02, O at 2.03, O at 2.08, O at 2.29 Å"}, {"atom": "Sc92", "spin": 0.17, "from_where_the_vacancy_was_made_angstrom": 2.2, "bonds": "O at 1.99, O at 2.04, O at 2.10, O at 2.13, O at 2.20 Å"}], "unpaired_electrons_tried_in_either_method": [1], "starts": {"HSE06": 1, "r²SCAN": 23}, "largest_force_ev_per_angstrom": 0.015, "relaxed_positions_of_atoms_that_moved_over_0.15_angstrom": {"O39": [9.75, 1.34, 1.96], "O40": [2.98, 4.18, 5.34], "O61": [9.02, 2.19, 6.63], "Sc92": [9.28, -0.03, 3.52]}}, {"charge": "0", "unpaired_electrons": 0, "carriers": "on or beside the defect", "lowest_of_the_charges_tried_at_fermi_levels": "above 4.35 eV and below 4.77 eV", "formation_energy_in_hse06_ev": 6.33, "formation_energy_in_r2scan_ev": 6.52, "O_atoms_that_moved_over_1.2_angstrom_and_may_have_moved_the_defect": 1, "other_minima": [{"uncorrected_energy_over_this_in_hse06_ev": 0.3, "unpaired_electrons": 0}, {"uncorrected_energy_over_this_in_hse06_ev": 0.63, "unpaired_electrons": 2}], "unpaired_electrons_tried_in_either_method": [0, 2], "starts": {"HSE06": 4, "r²SCAN": 29}, "largest_force_ev_per_angstrom": 0.017, "relaxed_positions_of_atoms_that_moved_over_0.15_angstrom": {"O39": [9.76, 1.34, 1.89], "O40": [2.99, 4.18, 5.35]}}, {"charge": "−1", "unpaired_electrons": 1, "carriers": "some trapped elsewhere in the film", "lowest_of_the_charges_tried_at_fermi_levels": "above 4.77 eV", "formation_energy_in_hse06_ev": 11.1, "formation_energy_in_r2scan_ev": 10.33, "correction_included_in_hse06_ev": 0.14, "O_atoms_that_moved_over_1.2_angstrom_and_may_have_moved_the_defect": 1, "atoms_with_most_spin": [{"atom": "Sc83", "spin": 0.27, "from_where_the_vacancy_was_made_angstrom": 5.3, "bonds": "O at 2.09, O at 2.13, O at 2.14, O at 2.15, O at 2.21, O at 2.34 Å"}, {"atom": "Sc97", "spin": 0.19, "from_where_the_vacancy_was_made_angstrom": 4.7, "bonds": "O at 2.11, O at 2.12, O at 2.17, O at 2.24, O at 2.25, O at 2.25 Å"}, {"atom": "Sc96", "spin": 0.19, "from_where_the_vacancy_was_made_angstrom": 4.6, "bonds": "O at 2.07, O at 2.11, O at 2.11, O at 2.13, O at 2.17, O at 2.21 Å"}], "other_minima": [{"uncorrected_energy_over_this_in_hse06_ev": 0.14, "unpaired_electrons": 1}, {"uncorrected_energy_over_this_in_hse06_ev": 0.18, "unpaired_electrons": 1}, {"uncorrected_energy_over_this_in_hse06_ev": 0.57, "unpaired_electrons": 1}], "unpaired_electrons_tried_in_either_method": [1], "starts": {"HSE06": 4, "r²SCAN": 30}, "largest_force_ev_per_angstrom": 0.03, "relaxed_positions_of_atoms_that_moved_over_0.15_angstrom": {"O18": [7.12, 4.06, 0.28], "O39": [9.77, 1.32, 1.87], "O41": [4.52, 4.38, 3.12]}}, {"charge": "−2", "unpaired_electrons": 0, "carriers": "on or beside the defect", "formation_energy_in_hse06_ev": 16.55, "formation_energy_in_r2scan_ev": 14.43, "correction_included_in_hse06_ev": 0.4, "O_atoms_that_moved_over_1.2_angstrom_and_may_have_moved_the_defect": 1, "other_minima": [{"uncorrected_energy_over_this_in_hse06_ev": -0.48, "unpaired_electrons": 0, "carriers": "some trapped elsewhere in the film"}], "unpaired_electrons_tried_in_either_method": [0], "starts": {"HSE06": 2, "r²SCAN": 29}, "largest_force_ev_per_angstrom": 0.039, "relaxed_positions_of_atoms_that_moved_over_0.15_angstrom": {"O5": [10.0, 4.46, 8.04], "O8": [7.82, 6.28, 3.27], "O15": [4.02, 0.92, 4.06], "O16": [9.66, 4.27, 1.96], "O18": [6.93, 4.22, 1.89], "O35": [9.51, 6.06, 5.9], "O41": [4.49, 4.34, 3.2], "O45": [1.54, 6.41, 9.6], "O50": [9.77, 5.64, 10.29], "O51": [1.32, 3.83, 1.58], "O52": [8.39, 4.06, 4.64], "O62": [6.07, 2.37, 3.66], "Sc63": [11.15, 5.61, 11.73], "Sc77": [8.32, 4.56, 9.19], "Sc80": [10.73, 6.25, 8.48], "Sc83": [6.55, 4.79, 3.92], "Sc94": [8.23, 2.73, 0.98], "Sc97": [5.27, 3.12, 1.75]}}]}